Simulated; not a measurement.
{"formula": "RbNbB2O6", "space_group": "Pmn2_1", "property": "band gap under pressure", "method": {"name": "r²SCAN, from cells of slightly less and more volume with the shape and atoms relaxed, at 0 K", "program": "dft", "known_error": "In our tests of r²SCAN on nine mostly stiff crystals without moments, the gap's dE/d ln V was on average 1.0 eV from the measured one and its dE/dP 7 meV per GPa, though a soft crystal's error per GPa can be many times that."}, "notes": ["The remaining notes are on the crystal's structure and ground state.", "In a wide-gap oxide of Ti, V, Nb, Ta, Mo or W, the gap in r²SCAN is typically 0 to 15% below the measured edge of absorption, by our tests."], "caution": "Some of these results are doubtful; see the notes after them.", "structure": {"cell": {"a": 7.482, "b": 3.971, "c": 9.471}, "sites": [["Rb", "2a", 0, 0.0467, 0], ["Nb", "2a", 0, 0.3229, 0.3962], ["B", "4b", 0.1652, 0.5172, 0.6837], ["O", "2a", 0, 0.5483, 0.7515], ["O", "2a", 0, 0.8714, 0.3972], ["O", "4b", 0.1811, 0.3862, 0.5525], ["O", "4b", 0.1906, 0.368, 0.2555]], "relaxed_in": "r²SCAN", "starting_structure": "a calculated one from the Materials Cloud three-dimensional crystals database, as copied in the data set Massive Atomic Diversity"}, "values": {"gap_slope_with_pressure_meV_per_GPa": -17.9, "gap_slope_with_log_volume_eV": 0.84, "least_direct_gap_slope_with_log_volume_eV": 0.45, "hydrostatic_bulk_modulus_GPa": 47.1}, "ground_state": {"method": "r²SCAN", "program": "dft", "energy_above_hull_meV_per_atom": 0, "band_gap_eV": 3.82, "magnetic_order": "none"}, "notes_on_the_results": {"notes": ["With 2% less and more volume (steps of 0.02 in ln V), and the shape and atoms relaxed, the pressure changes by +0.99 and −0.89 GPa, which is a bulk modulus of 47.1 GPa. Each 1% of volume changes a by 0.20%, b by 0.28% and c by 0.53%.", "The r²SCAN gap changes by −15 meV when squeezed and by +19 meV when stretched, so dE/d ln V is 0.84 eV and dE/dP is −17.9 meV per GPa.", "The least direct gap changes by −5 meV when squeezed and by +13 meV when stretched, so its dE/d ln V is 0.45 eV and its dE/dP is −9.6 meV per GPa. The two sides differ, so that slope is rough.", "A slope of under 1 eV in the volume is within the method's error, so even its sign is unsure."]}, "run_times": {"this_property": ["r²SCAN relaxation in a fixed cell, 8 runs (20 atoms, 144 k-points): from 20 s (3 steps) to 29 s (6 steps) on 16 vCPUs (AMD EPYC), summing to 3.4 min.", "r²SCAN single point with band energies, 3 runs (20 atoms, 36 k-points): from 7 s (bands at 36 k-points) to 15 s (bands at 42 k-points) on 16 vCPUs (AMD EPYC), summing to 32 s.", "Together these used 62 vCPU-minutes."]}}